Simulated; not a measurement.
{"formula": "Sc4Sb2AsTe", "space_group": "P2/m", "property": "electric field gradients and quadrupole couplings", "method": {"name": "r²SCAN", "program": "dft", "known_error": "In our tests on 74 crystals, 83 quadrupole couplings of various elements lay typically 10% from the measured ones, and within 25% four times in five, though small ones can be far off."}, "notes": ["The gradients are for atoms at rest. Vzz is the tensor's principal value of largest size. A coupling is the size of eQVzz/h, for the isotope's tabulated quadrupole moment Q (Stone, IAEA, INDC(NDS)-0833, 2021). A site's number counts its element's sites in the structure's order.", "Spin–orbit coupling is left out, which can move the gradients at and beside Sb and Te. In our tests it moved some heavy elements' by next to nothing, and Bi's in Bi₂Se₃ by over half."], "caution": "Some of these results are doubtful; see the notes after them.", "values": {"sites": {"Sc1": {"Vzz_1e21_V_per_m2": 0.52, "asymmetry": 0.08, "isotope": "45Sc", "quadrupole_coupling_size_MHz": 2.75, "highest_NQR_line_MHz": 0.59}, "Sc2": {"Vzz_1e21_V_per_m2": -0.66, "asymmetry": 0.24, "isotope": "45Sc", "quadrupole_coupling_size_MHz": 3.53, "highest_NQR_line_MHz": 0.752}, "Sb1": {"Vzz_1e21_V_per_m2": -0.74, "asymmetry": 0.83, "isotope": "121Sb", "quadrupole_coupling_size_MHz": 9.7, "highest_NQR_line_MHz": 2.64}, "Sb2": {"Vzz_1e21_V_per_m2": -1.02, "asymmetry": 0.89, "isotope": "121Sb", "quadrupole_coupling_size_MHz": 13.4, "highest_NQR_line_MHz": 3.6}, "As": {"Vzz_1e21_V_per_m2": -0.51, "asymmetry": 0.03, "Vzz_axis": "at 59° to its shortest bond (to Sc)", "isotope": "75As", "quadrupole_coupling_size_MHz": 3.81, "highest_NQR_line_MHz": 1.91}, "Te": {"Vzz_1e21_V_per_m2": -2.29, "asymmetry": 0.37}}}, "structure": {"cell": {"a": 7.082, "b": 4.08, "c": 7.081, "beta": 109.25}, "sites": [["Sc", "2m", 0.2328, 0, 0.7382], ["Sc", "2n", 0.2356, 0.5, 0.252], ["Sb", "1a", 0, 0, 0], ["Sb", "1e", 0.5, 0.5, 0], ["As", "1f", 0, 0.5, 0.5], ["Te", "1g", 0.5, 0, 0.5]], "relaxed_in": "r²SCAN", "starting_structure": "a calculated one from the Alexandria database"}, "ground_state": {"method": "r²SCAN", "program": "dft", "energy_above_hull_meV_per_atom": 47, "magnetic_order": "none"}, "notes_on_the_results": {"notes": ["At As, a coarser mesh of k-points changes the gradient by 7%.", "By Löwdin's projections, As's p orbital along the axis of Vzz holds 1.40 electrons, and the two across it 1.41 each on average. These counts move charge from anions to cations, so they compare only between sites with like neighbours, and to about 0.03 electron. In our tests an imbalance of under 0.2 electron followed the gradient poorly.", "At Sc1, Sc2, Sb1, Sb2 and Te, a coarser mesh of k-points may change the gradient by up to a quarter, or by 0.04 × 10²¹ V/m² where it is small.", "Where the asymmetry is near 1, Vzz's sign and axis say little."]}, "run_times": {"this_property": ["r²SCAN single point with electric field gradients, 2 runs (8 atoms): 18 s (960 k-points) and 35 s (1,920 k-points) on 16 vCPUs (AMD EPYC).", "r²SCAN single point (8 atoms, 432 k-points): 14 s on 16 vCPUs (AMD EPYC).", "Together these used 18 vCPU-minutes."]}}